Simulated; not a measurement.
{"formula": "Cs2Ag2PaTe4", "space_group": "C2/m", "property": "lattice thermal conductivity", "of": {"temperature_K": 600}, "method": {"name": "the phonons' Boltzmann equation with three-phonon, four-phonon and isotope scattering but none by spins, and wave-like tunnelling between branches, on forces from r²SCAN+rVV10", "program": "The DFT code, phono3py 4.13 and FourPhonon 1.3, with our own scripts for the force constants", "known_error": "In our tests near 300 K, some in PBEsol, crystals that were too anharmonic for this method or had imaginary modes came out at 0.3 to 4 times the measured value."}, "notes": ["The crystal is taken as perfectly ordered, and any mixing of its elements on one kind of site, as in a solid solution, would usually lower the conductivity, and greatly if their masses differ widely.", "An element's sites are numbered in the order in which the structure lists them.", "Pa is taken as one isotope, and the defects that radioactive decay leaves in a real crystal, which lower its conductivity, are left out.", "Wavevectors q are in the reciprocal axes of the conventional cell.", "The vibrations are calculated without spin–orbit coupling, which can shift them with such heavy atoms.", "The remaining notes are on the crystal's structure and ground state.", "Few compounds of Pa have been made, so a missing competing phase is likelier than usual.", "A partly filled 5f shell has several states in r²SCAN, and a calculation can end in one that is up to 0.1 eV per atom above the lowest, with another gap and another ranking of the magnetic orders.", "With moments on an open 5f shell, the gap in r²SCAN+rVV10 was typically one to two thirds of HSE06's in our tests, both without spin–orbit coupling, which may narrow them.", "With spin–orbit coupling a gap in r²SCAN+rVV10 is usually too narrow, so it needn't be nearer the real one than the gap without.", "r²SCAN+rVV10 can choose the wrong magnetic order, or give one to a crystal that really has none."], "caution": "Some of these results are doubtful; see the notes after them.", "values": {"conductivity_W_per_m_K": null}, "structure": {"cell": {"a": 16.547, "b": 4.557, "c": 8.921, "beta": 108.77}, "sites": [["Cs", "4i", 0.1352, 0, 0.5688], ["Ag", "4i", 0.3163, 0, 0.0139], ["Pa", "2a", 0, 0, 0], ["Te", "4i", 0.1933, 0, 0.1827], ["Te", "4i", 0.4849, 0, 0.2297]], "relaxed_in": "r²SCAN+rVV10", "starting_structure": "a calculated one from the Alexandria database"}, "ground_state": {"method": "r²SCAN+rVV10", "program": "dft", "energy_above_hull_meV_per_atom": 0, "magnetic_order": "antiferromagnetic"}, "notes_on_the_results": {"notes": ["The conductivity isn't settled, since in displacements as large as thermal motion's at 600 K the cubic forces are 34.6% of the harmonic ones, and we trust force constants of the lattice at rest only up to 30%. The fitted force constants give no imaginary phonon.", "Its phonons' widths are on average 15.7% of their frequencies, counting none as over 100%, where we trust this perturbation theory only up to 8%. Without four-phonon scattering, whose calculated rates are unsure once they are so high, the mean width would be 6.4%. The solution itself came to 0.31 W/(m K), as a mean over directions. That and the figures below may be far off, and count as no values. In our tests, crystals that were too anharmonic mostly came out at 0.4 to 0.9 times their measured conductivities, but CuI at 4 times. The force constants were fitted to the forces in 78 randomly displaced supercells, with Born charges found by perturbation theory with PBEsol+U, on the crystal as relaxed in that, with a U of 4 eV on Pa.", "By direction, the solution came to 0.33 W/(m K) along a, 0.34 along b and 0.25 along c.", "The forces are those of the antiferromagnetic state that was calculated, at 0 K. Its spins then have less symmetry than the crystal, so the fit averages the force constants over their domains, and misses the harmonic forces by 0.6%. Heat that the spins carry is left out, and so is their scattering of phonons. That scattering would lower the lattice's part, above all where the spins are disordered. In our test at 300 K, MnF₂, MnO and MnTe, and NiO and Fe₂O₃ with a U, came out at 0.7 to 1.4 times their measured conductivities, but Cr₂O₃ at 3.4 times.", "The heat capacity is 1.17 MJ/(m³ K). In displacements as large as classical thermal motion's, the cubic forces are 35% of the harmonic ones. The strongest bonds set that figure, which says little of a loosely held atom. Over all the modes, most of which carry little heat, the phonons' widths are on average 15.7% of their frequencies, and would be 6.4% without four-phonon scattering. Four-phonon collisions make 30% of the scattering of those that carry the heat.", "Half of the heat is carried by phonons below 20 cm⁻¹, and nine tenths below 62, in a spectrum that reaches 157 and whose widest gap runs from 82 to 97. Half is carried by free paths of over 8.8 nm, in modes that hold 0.56% of the heat capacity. Half is carried by phonons that are faster than 1.4 km/s, and half by those that live longer than 5.5 ps. These medians follow whichever modes still carry the heat, so more scattering can raise them.", "By frequency, in steps of 20 cm⁻¹ from zero, the shares of the heat are 49, 32, 8, 4, 0, 1 and 3%, with 2% above 140. By branch, counted from the lowest at each wavevector, the first 6 carry 21, 32, 27, 1, 2 and 2%, and the other 21 together 15%.", "These are the 8 modes with the largest shares of the heat on this mesh of 1,050 wavevectors, each with its number of equivalent wavevectors, its frequency, speed and lifetime, and their joint share: branch 3 at q = (1/5, 0, 0), ×2, 13 cm⁻¹, 2.9 km/s, 28 ps, 4.4%; branch 3 at q = (0, 0, 1/7), ×2, 14 cm⁻¹, 2.5 km/s, 23 ps, 3.6%; branch 2 at q = (1/5, 1/15, 0), ×4, 11 cm⁻¹, 1.7 km/s, 30 ps, 3.3%; branch 3 at q = (0, 1/15, 0), ×2, 14 cm⁻¹, 2.8 km/s, 16 ps, 2.9%; branch 3 at q = (1/5, 0, −1/7), ×2, 16 cm⁻¹, 2.7 km/s, 13 ps, 2.3%; branch 2 at q = (1/5, 0, −1/7), ×2, 9 cm⁻¹, 1.4 km/s, 42 ps, 2.1%; branch 2 at q = (1/5, 0, 0), ×2, 7 cm⁻¹, 1.6 km/s, 39 ps, 2.0%; branch 3 at q = (1/5, 1/15, 0), ×4, 18 cm⁻¹, 2.7 km/s, 7.0 ps, 1.9%. The modes nearest Γ also stand for the longer waves that the mesh misses, so their shares, and those of the lowest frequencies, depend on the mesh. The four-phonon rates are sampled at random, so the lifetime and share of a mode that is scattered mostly that way can be far off.", "It would be 49% higher without four-phonon scattering, the same with one isotope of each element, and the same by relaxation times, which treat every collision as resisting the flow. Tunnelling between modes gives 36% of it, or 0.11 W/(m K), which is left out of the shares of the heat above. Our own correction for the longest sound waves, which phono3py's mesh samples poorly, gives 9% of the conductivity. In grains of 100 nm, whose walls scatter every phonon, it is 0.27 W/(m K), or 87% as much. That includes 0.11 W/(m K) of tunnelling, which was calculated again with the walls' scattering added to the modes' widths. Of the heat in those grains, tunnelling aside, half is carried below 22 cm⁻¹ and nine tenths below 68, and the lowest three branches carry 77%. With tunnelling, the conductivity within such a grain is 0.30 W/(m K) along a, 0.31 along b and 0.22 along c. Tunnelling isn't calculated again for the mean values without four-phonon scattering and with one isotope of each element, but is held at 0.11 W/(m K).", "By the fitted force constants, the lowest optical mode at Γ is 33 cm⁻¹, moving the atoms mostly along b, with 44% of its kinetic energy on Ag, 37% on Te (37% on Te1) and 18% on Cs; and the lowest mode of the waves that double the cell, at q = (0, 0, 1/2), is 18 cm⁻¹, moving the atoms mostly along b, with 42% of its kinetic energy on Te (27% on Te1 and 15% on Te2), 27% on Ag, 17% on Pa and 14% on Cs. Under 40 cm⁻¹ the fit can be off by tens of cm⁻¹, and can hide a weak instability. A mode can be low because its atoms are heavy, so these shares needn't show which atom is held most loosely.", "At 600 K its phonons are strongly damped. Heat then also shifts their frequencies, which is left out, and can change the value by a third or more.", "Its stability wasn't tested further by a spectrum from frozen waves.", "The remaining notes are on the crystal's structure and ground state.", "The ground state's moments on protactinium are the spins alone, without the orbital moments that spin–orbit coupling brings. The real moments on protactinium, and their order, may be quite different, or they may vanish.", "The ground state's band edges weren't searched for again with spin–orbit coupling, so its gap with that may be too wide."]}, "run_times": {"this_property": ["Drawing of randomly displaced supercells: 2 s on 4 vCPUs (AMD EPYC).", "r²SCAN+rVV10 single point, 82 runs (spin-polarised): from 55 s (72 atoms, 2 k-points) to 23 min (90 atoms, 12 k-points) on 16 vCPUs, summing to 6.1 h.", "PBEsol+U single point, 3 runs (18 atoms, spin-polarised): from 18 s to 5.2 min (both of those: 3×3×3 k-mesh) on 16 vCPUs, summing to 7.7 min.", "PBEsol+U single point, 2 runs (18 atoms, 8 k-points, spin-polarised, light settings): 18 to 21 s each on 4 vCPUs (Intel Xeon).", "PBEsol+U search for the lowest filling of the orbitals, 2 runs (18 atoms, spin-polarised, light settings): 18 s (8 k-points) and 4.8 min (4 k-points) on 4 vCPUs (Intel Xeon).", "PBEsol+U relaxation (18 atoms, 36 k-points, spin-polarised, 9 steps): 1.9 min on 16 vCPUs (AMD EPYC).", "PBEsol+U single point with band energies, 2 runs (18 atoms, 64 k-points, spin-polarised): 25 s (bands at 22 k-points) and 4.7 min (bands at 154 k-points) on 16 vCPUs.", "PBEsol+U DFPT permittivity and Born charges with their ground state (18 atoms, 64 k-points, spin-polarised): 75 min on 32 vCPUs (Intel Xeon).", "phono3py and FourPhonon, phonon Boltzmann transport with three-phonon scattering and randomly sampled four-phonon processes, after a fit of force constants to given forces (9 atoms, 1,050 three-phonon q-points): 5.9 min on 16 vCPUs (AMD EPYC).", "Together these used 143 vCPU-hours."]}}